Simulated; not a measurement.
{"material": "amorphous Ta₀.₈Mg₀.₂O₂.₂ on SiGe₃", "family": "amorphous insulators on silicon, germanium and other cubic channels", "design": {"channel": "SiGe3", "host": "Ta", "guest": "Mg", "share": 0.2, "nitrogen": 0}, "what": "one periodic stack of amorphous Ta₀.₈Mg₀.₂O₂.₂ and SiGe₃(001), with two interfaces", "formula": "Mg8Ta32Ge64O104Si24", "method": "A stack is periodic, with two abrupt interfaces on SiGe₃(001), and has no native oxide, interlayer, hydrogen or fixed charge. The insulator has just enough extra anions to take the electrons of the faces' cut bonds. The channel is an unstrained, ordered cell of eight atoms, and not a random alloy. The insulator was melted and quenched between the faces by the learned potential PET-MAD, with every mass set to 25 u, under restraints that keep the channel whole, its back bonds free of anions, the anions apart and the film unpolarised. Then r²SCAN relaxed it for up to about eight steps at one k-point, with the channel's inner planes held, and lined up the two sides by the potentials at their atoms. The insulator's edges are medians over 6 cells of the glass alone, which PET-MAD quenched and r²SCAN relaxed. They are from PBE0 with 1/ε∞ of exact exchange, in one snapshot of PET-MAD's zero-point and 300 K vibrations. The channel's edges are HSE06's at r²SCAN's lattice, with the valence edge raised as spin–orbit coupling raises r²SCAN's. The code is our DFT code, but for the channel's lattice and spin–orbit shift and the glass's ε∞, which are VASP's.", "check_against_measurements": {"summary": "This method failed its check, against internal photoemission from one group on 12 channels and photoemission from seven groups on silicon. Between channels, a change in the insulator's conduction edge over the channel's valence edge was 0.68 eV off (root mean square), where 0.5 was allowed and predicting no change gives 0.70. A change of insulator was 0.69 eV off for electrons, against 0.64, and 0.87 for holes, against 0.92. Without silica, both were about twice as far off as predicting no change. Against internal photoemission, the conduction edges of insulators other than silica lay 0.5 eV too low on silicon, on average, and 0.5 eV too high on germanium. Barriers for holes were 0.7 eV too high on average, and Al₂O₃'s and HfO₂'s on silicon 0.9 to 2.3 eV too high. Nine of the alloy channels weren't compared, SiGe among them. The channel's gap, which the barrier for electrons subtracts, is unchecked, as are the density, the permittivity and the bonds.", "properties": {}}, "caveats": ["The potential feels no long-range field, and it sets where the ions near the interface end up, and so the interface's dipole. Melting eight pairs again in r²SCAN moved their mean barriers by up to 0.7 eV, and the standard errors leave that out.", "A stack has a gap if r²SCAN gives it over 0.3 eV at its one k-point. The others are averaged in, and the mean is unsound if they are the majority.", "By our own rule, a cell is partly crystallised if its cations' strongest Bragg peak is over half a perfect crystal's. Glassy ones have 0.15 to 0.4 of it, and some lie between.", "The hybrid's gaps of these glasses can miss those of real films by about 2 eV either way. Silica's is 9.9 eV against a measured 8.9 (Afanas'ev and Stesmans, 2000)."], "this_stack": {"electron_barrier_ev": 1.609, "hole_barrier_ev": 3.485, "r2scan_gap_at_one_k_point_ev": 1.0}, "mean_of_all_stacks": {"electron_barrier_ev": 1.416, "hole_barrier_ev": 3.678, "percent_with_a_gap": 90.0}, "partly_crystallised": false, "strongest_bragg_peak_of_the_cations": 0.322, "mean_atom_of_the_channel_faces": {"bonds_to_insulator_anions": 2.062, "bonds_to_insulator_cations": 0.0, "bonds_along_the_face": 0.0, "share_with_under_four_bonds": 0.0}, "largest_force_left_ev_angstrom": 0.039, "quench_ps": 13.8, "structure_from_learned_potential": {"lattice_angstrom": [[11.229, 0.0, 0.0], [0.0, 11.229, 0.0], [0.0, 0.0, 33.104]], "sites_fractional": [["Ge", 0.9974, 0.953, 0.4285], ["Ge", 0.2659, 0.2849, 0.4201], ["Ge", 0.0116, 0.5308, 0.4341], ["Ge", 0.2619, 0.7326, 0.4183], ["Ge", 0.5111, 0.0073, 0.4149], ["Ge", 0.7302, 0.1994, 0.4345], ["Ge", 0.4987, 0.4721, 0.4197], ["Ge", 0.7511, 0.7664, 0.424], ["Ge", 0.3653, 0.1271, 0.3801], ["Ge", 0.3925, 0.6133, 0.3769], ["Ge", 0.8869, 0.1172, 0.3884], ["Ge", 0.8669, 0.619, 0.3848], ["Si", 0.1219, 0.3976, 0.3812], ["Si", 0.133, 0.8649, 0.3793], ["Si", 0.6429, 0.3569, 0.3846], ["Si", 0.6324, 0.8772, 0.3759], ["Si", 0.2464, 0.998, 0.3394], ["Si", 0.2505, 0.5006, 0.338], ["Si", 0.7585, 0.0047, 0.3399], ["Si", 0.7494, 0.4926, 0.3417], ["Ge", 0.0041, 0.2551, 0.343], ["Ge", 0.9965, 0.7441, 0.3404], ["Ge", 0.5028, 0.2504, 0.3405], ["Ge", 0.5051, 0.7537, 0.3376], ["Ge", 0.1264, 0.1236, 0.2968], ["Ge", 0.3736, 0.3764, 0.2968], ["Ge", 0.1264, 0.6236, 0.2968], ["Ge", 0.3736, 0.8764, 0.2968], ["Ge", 0.6264, 0.1236, 0.2968], ["Ge", 0.8736, 0.3764, 0.2968], ["Ge", 0.6264, 0.6236, 0.2968], ["Ge", 0.8736, 0.8764, 0.2968], ["Ge", 0.0014, 0.9986, 0.2535], ["Ge", 0.2486, 0.2514, 0.2535], ["Ge", 0.0014, 0.4986, 0.2535], ["Ge", 0.2486, 0.7514, 0.2535], ["Ge", 0.5014, 0.9986, 0.2535], ["Ge", 0.7486, 0.2514, 0.2535], ["Ge", 0.5014, 0.4986, 0.2535], ["Ge", 0.7486, 0.7514, 0.2535], ["Ge", 0.3736, 0.1236, 0.2111], ["Ge", 0.3736, 0.6236, 0.2111], ["Ge", 0.8736, 0.1236, 0.2111], ["Ge", 0.8736, 0.6236, 0.2111], ["Si", 0.1264, 0.3764, 0.2111], ["Si", 0.1264, 0.8764, 0.2111], ["Si", 0.6264, 0.3764, 0.2111], ["Si", 0.6264, 0.8764, 0.2111], ["Si", 0.2486, 0.9986, 0.1696], ["Si", 0.2486, 0.4986, 0.1696], ["Si", 0.7486, 0.9986, 0.1696], ["Si", 0.7486, 0.4986, 0.1696], ["Ge", 0.0014, 0.2514, 0.1696], ["Ge", 0.0014, 0.7514, 0.1696], ["Ge", 0.5014, 0.2514, 0.1696], ["Ge", 0.5014, 0.7514, 0.1696], ["Ge", 0.1264, 0.1236, 0.1272], ["Ge", 0.3736, 0.3764, 0.1272], ["Ge", 0.1264, 0.6236, 0.1272], ["Ge", 0.3736, 0.8764, 0.1272], ["Ge", 0.6264, 0.1236, 0.1272], ["Ge", 0.8736, 0.3764, 0.1272], ["Ge", 0.6264, 0.6236, 0.1272], ["Ge", 0.8736, 0.8764, 0.1272], ["Ge", 0.9945, 0.0053, 0.0844], ["Ge", 0.2448, 0.2559, 0.0813], ["Ge", 0.9967, 0.4996, 0.083], ["Ge", 0.253, 0.7478, 0.0865], ["Ge", 0.495, 0.0074, 0.0829], ["Ge", 0.7397, 0.2619, 0.0836], ["Ge", 0.4954, 0.5015, 0.0816], ["Ge", 0.7444, 0.761, 0.0828], ["Ge", 0.3639, 0.1254, 0.0379], ["Ge", 0.3614, 0.6237, 0.0395], ["Ge", 0.8627, 0.1334, 0.0437], ["Ge", 0.8685, 0.6286, 0.0425], ["Si", 0.1185, 0.3795, 0.0386], ["Si", 0.1298, 0.8759, 0.05], ["Si", 0.6201, 0.3853, 0.0371], ["Si", 0.6253, 0.8957, 0.0401], ["Si", 0.2429, 0.9786, 0.003], ["Si", 0.2125, 0.5256, 0.9979], ["Si", 0.7306, 0.038, 0.9977], ["Si", 0.7166, 0.5452, 0.0015], ["Ge", 0.972, 0.2646, 0.9979], ["Ge", 0.0231, 0.742, 0.0075], ["Ge", 0.5116, 0.2353, 0.9953], ["Ge", 0.498, 0.7594, 0.0034], ["O", 0.7261, 0.215, 0.7382], ["Mg", 0.1612, 0.3828, 0.762], ["Ta", 0.1136, 0.8526, 0.8614], ["O", 0.9863, 0.8396, 0.9675], ["Ta", 0.0963, 0.3122, 0.5043], ["Ta", 0.8647, 0.4469, 0.9234], ["Ta", 0.4314, 0.8591, 0.5037], ["O", 0.972, 0.6377, 0.477], ["O", 0.4333, 0.1493, 0.7857], ["O", 0.9565, 0.1478, 0.5816], ["O", 0.0234, 0.4092, 0.9113], ["O", 0.4789, 0.8795, 0.8718], ["O", 0.551, 0.5603, 0.5786], ["O", 0.6837, 0.6844, 0.7326], ["O", 0.2746, 0.2421, 0.6331], ["O", 0.429, 0.9171, 0.449], ["Mg", 0.3209, 0.336, 0.5747], ["O", 0.4325, 0.0598, 0.6221], ["Ta", 0.5478, 0.7747, 0.833], ["O", 0.4863, 0.8308, 0.6], ["O", 0.5045, 0.5111, 0.9399], ["Ta", 0.2993, 0.5905, 0.8248], ["Ta", 0.9999, 0.2279, 0.6985], ["Ta", 0.7882, 0.0598, 0.7577], ["O", 0.1506, 0.3155, 0.7065], ["O", 0.6161, 0.6865, 0.8723], ["Ta", 0.79, 0.6169, 0.6842], ["Ta", 0.5991, 0.7071, 0.6039], ["Ta", 0.7989, 0.2329, 0.8474], ["O", 0.8139, 0.9961, 0.9601], ["O", 0.9793, 0.3062, 0.7566], ["O", 0.8577, 0.8835, 0.4308], ["O", 0.9872, 0.7854, 0.8265], ["O", 0.8562, 0.617, 0.8], ["O", 0.9076, 0.697, 0.7197], ["O", 0.7596, 0.4016, 0.5981], ["Ta", 0.2083, 0.4143, 0.6561], ["O", 0.4647, 0.6494, 0.656], ["O", 0.5341, 0.5366, 0.4663], ["O", 0.1387, 0.5212, 0.8473], ["O", 0.7735, 0.3384, 0.8074], ["O", 0.9795, 0.1704, 0.9542], ["Ta", 0.4926, 0.1827, 0.8903], ["O", 0.6019, 0.2587, 0.6622], ["O", 0.8057, 0.0923, 0.8122], ["O", 0.1814, 0.2391, 0.5572], ["O", 0.4583, 0.6996, 0.5198], ["O", 0.5011, 0.7769, 0.9478], ["O", 0.7008, 0.7517, 0.5655], ["Ta", 0.2773, 0.1183, 0.8089], ["O", 0.4696, 0.3392, 0.8741], ["O", 0.2191, 0.2532, 0.4701], ["O", 0.8819, 0.3835, 0.9779], ["Ta", 0.4358, 0.2048, 0.652], ["Mg", 0.2555, 0.8598, 0.7773], ["O", 0.775, 0.3399, 0.8954], ["O", 0.3675, 0.1201, 0.8588], ["O", 0.0658, 0.3359, 0.6318], ["O", 0.4385, 0.8939, 0.7889], ["O", 0.2544, 0.4743, 0.6059], ["Ta", 0.8457, 0.1313, 0.5318], ["Mg", 0.7217, 0.8446, 0.5166], ["O", 0.8461, 0.9024, 0.7538], ["Ta", 0.9851, 0.621, 0.8483], ["O", 0.219, 0.7421, 0.8205], ["Ta", 0.457, 0.0167, 0.7495], ["O", 0.2709, 0.775, 0.4712], ["O", 0.451, 0.6559, 0.8107], ["O", 0.0523, 0.8971, 0.4769], ["O", 0.2828, 0.8171, 0.6406], ["Mg", 0.6083, 0.6425, 0.9283], ["O", 0.3888, 0.3716, 0.4359], ["O", 0.1526, 0.6242, 0.4398], ["O", 0.4566, 0.05, 0.929], ["O", 0.6875, 0.8142, 0.8049], ["O", 0.2694, 0.03, 0.7585], ["O", 0.3509, 0.4673, 0.5319], ["O", 0.6332, 0.1359, 0.9831], ["O", 0.9909, 0.1848, 0.5069], ["O", 0.0111, 0.3946, 0.4616], ["O", 0.9549, 0.445, 0.8325], ["O", 0.0811, 0.7061, 0.8881], ["O", 0.4803, 0.295, 0.597], ["O", 0.602, 0.3915, 0.5262], ["O", 0.8005, 0.4701, 0.7292], ["O", 0.6057, 0.1042, 0.4424], ["Ta", 0.4878, 0.5161, 0.6943], ["O", 0.4616, 0.2721, 0.9446], ["Ta", 0.9039, 0.4435, 0.7754], ["O", 0.2482, 0.8731, 0.9004], ["O", 0.6209, 0.6532, 0.9991], ["O", 0.1855, 0.9792, 0.8271], ["Ta", 0.3844, 0.4327, 0.9162], ["O", 0.6263, 0.0126, 0.747], ["O", 0.5615, 0.4034, 0.7314], ["O", 0.1789, 0.2568, 0.8108], ["O", 0.5669, 0.9277, 0.5182], ["O", 0.9652, 0.229, 0.8589], ["O", 0.6891, 0.7464, 0.4702], ["O", 0.7117, 0.7206, 0.6478], ["Mg", 0.0802, 0.6473, 0.7192], ["O", 0.862, 0.3013, 0.6761], ["Ta", 0.3455, 0.7519, 0.6908], ["O", 0.6537, 0.5028, 0.6715], ["O", 0.7709, 0.208, 0.4859], ["Ta", 0.6368, 0.3221, 0.5755], ["O", 0.1814, 0.5576, 0.6812], ["O", 0.2705, 0.4594, 0.9599], ["O", 0.1443, 0.7085, 0.5404], ["O", 0.1955, 0.0215, 0.6019], ["Ta", 0.3995, 0.8972, 0.9219], ["O", 0.2128, 0.7668, 0.7264], ["O", 0.0453, 0.5252, 0.7606], ["Mg", 0.202, 0.5559, 0.5577], ["O", 0.8754, 0.5911, 0.8895], ["O", 0.1432, 0.0226, 0.9709], ["O", 0.6463, 0.1604, 0.8701], ["O", 0.2876, 0.4776, 0.7862], ["O", 0.3508, 0.5542, 0.8783], ["O", 0.7085, 0.1763, 0.5652], ["O", 0.328, 0.9187, 0.5446], ["Ta", 0.6937, 0.3367, 0.703], ["Ta", 0.3419, 0.9295, 0.6023], ["Ta", 0.986, 0.9988, 0.9472], ["Ta", 0.7964, 0.7452, 0.7665], ["O", 0.0608, 0.1221, 0.6608], ["O", 0.0911, 0.4452, 0.5363], ["O", 0.2342, 0.3276, 0.8902], ["O", 0.3398, 0.8938, 0.9807], ["O", 0.9281, 0.1024, 0.7276], ["O", 0.4274, 0.882, 0.7074], ["O", 0.1184, 0.6297, 0.9854], ["O", 0.908, 0.5522, 0.6539], ["O", 0.0135, 0.9636, 0.8931], ["O", 0.3839, 0.3948, 0.6743], ["O", 0.4048, 0.6193, 0.7273], ["O", 0.7489, 0.5479, 0.9528], ["Mg", 0.9053, 0.4016, 0.6268], ["Ta", 0.1078, 0.1658, 0.6046], ["Ta", 0.0974, 0.3509, 0.8623], ["O", 0.8339, 0.9758, 0.5237], ["Ta", 0.4969, 0.5336, 0.5223], ["Ta", 0.1021, 0.7389, 0.4887], ["O", 0.4271, 0.1297, 0.7012]]}, "structure_after_r2scan": {"lattice_angstrom": [[11.229, 0.0, 0.0], [0.0, 11.229, 0.0], [0.0, 0.0, 33.104]], "sites_fractional": [["Ge", 0.9941, 0.9523, 0.4257], ["Ge", 0.2676, 0.2877, 0.4189], ["Ge", 0.0101, 0.5292, 0.4307], ["Ge", 0.2578, 0.7341, 0.4167], ["Ge", 0.5098, 0.0113, 0.4142], ["Ge", 0.7284, 0.2041, 0.4317], ["Ge", 0.498, 0.4747, 0.4187], ["Ge", 0.7476, 0.769, 0.4237], ["Ge", 0.3637, 0.1284, 0.38], ["Ge", 0.3926, 0.6176, 0.3773], ["Ge", 0.8872, 0.1199, 0.3881], ["Ge", 0.8624, 0.6196, 0.3854], ["Si", 0.1241, 0.3995, 0.3808], ["Si", 0.1321, 0.8664, 0.3781], ["Si", 0.6413, 0.3601, 0.3841], ["Si", 0.6296, 0.8789, 0.3763], ["Si", 0.2471, 0.9988, 0.3384], ["Si", 0.2523, 0.5023, 0.3377], ["Si", 0.7582, 0.0046, 0.3398], ["Si", 0.7492, 0.4939, 0.3407], ["Ge", 0.005, 0.2564, 0.3423], ["Ge", 0.9949, 0.7428, 0.3402], ["Ge", 0.5022, 0.2511, 0.34], ["Ge", 0.5056, 0.7554, 0.3369], ["Ge", 0.1264, 0.1236, 0.2968], ["Ge", 0.3736, 0.3764, 0.2968], ["Ge", 0.1264, 0.6236, 0.2968], ["Ge", 0.3736, 0.8764, 0.2968], ["Ge", 0.6264, 0.1236, 0.2968], ["Ge", 0.8736, 0.3764, 0.2968], ["Ge", 0.6264, 0.6236, 0.2968], ["Ge", 0.8736, 0.8764, 0.2968], ["Ge", 0.0014, 0.9986, 0.2535], ["Ge", 0.2486, 0.2514, 0.2535], ["Ge", 0.0014, 0.4986, 0.2535], ["Ge", 0.2486, 0.7514, 0.2535], ["Ge", 0.5014, 0.9986, 0.2535], ["Ge", 0.7486, 0.2514, 0.2535], ["Ge", 0.5014, 0.4986, 0.2535], ["Ge", 0.7486, 0.7514, 0.2535], ["Ge", 0.3736, 0.1236, 0.2111], ["Ge", 0.3736, 0.6236, 0.2111], ["Ge", 0.8736, 0.1236, 0.2111], ["Ge", 0.8736, 0.6236, 0.2111], ["Si", 0.1264, 0.3764, 0.2111], ["Si", 0.1264, 0.8764, 0.2111], ["Si", 0.6264, 0.3764, 0.2111], ["Si", 0.6264, 0.8764, 0.2111], ["Si", 0.2486, 0.9986, 0.1696], ["Si", 0.2486, 0.4986, 0.1696], ["Si", 0.7486, 0.9986, 0.1696], ["Si", 0.7486, 0.4986, 0.1696], ["Ge", 0.0014, 0.2514, 0.1696], ["Ge", 0.0014, 0.7514, 0.1696], ["Ge", 0.5014, 0.2514, 0.1696], ["Ge", 0.5014, 0.7514, 0.1696], ["Ge", 0.1264, 0.1236, 0.1272], ["Ge", 0.3736, 0.3764, 0.1272], ["Ge", 0.1264, 0.6236, 0.1272], ["Ge", 0.3736, 0.8764, 0.1272], ["Ge", 0.6264, 0.1236, 0.1272], ["Ge", 0.8736, 0.3764, 0.1272], ["Ge", 0.6264, 0.6236, 0.1272], ["Ge", 0.8736, 0.8764, 0.1272], ["Ge", 0.9977, 0.0008, 0.0851], ["Ge", 0.2482, 0.2519, 0.0819], ["Ge", 0.9993, 0.4958, 0.0832], ["Ge", 0.2557, 0.7442, 0.0868], ["Ge", 0.497, 0.0042, 0.0828], ["Ge", 0.7429, 0.2577, 0.0837], ["Ge", 0.4973, 0.4982, 0.0818], ["Ge", 0.7468, 0.7574, 0.0829], ["Ge", 0.3636, 0.1189, 0.0373], ["Ge", 0.3622, 0.618, 0.0389], ["Ge", 0.8649, 0.1246, 0.0439], ["Ge", 0.8705, 0.6234, 0.042], ["Si", 0.1218, 0.3731, 0.039], ["Si", 0.1295, 0.8691, 0.0501], ["Si", 0.6212, 0.3783, 0.0371], ["Si", 0.6266, 0.8901, 0.0397], ["Si", 0.2421, 0.9704, 0.0032], ["Si", 0.2137, 0.5176, 0.9978], ["Si", 0.732, 0.0307, 0.9979], ["Si", 0.7178, 0.537, 0.0021], ["Ge", 0.9778, 0.2532, 0.9991], ["Ge", 0.0262, 0.7343, 0.0072], ["Ge", 0.5142, 0.226, 0.996], ["Ge", 0.5009, 0.7513, 0.0042], ["O", 0.7139, 0.2132, 0.7397], ["Mg", 0.1579, 0.3724, 0.7619], ["Ta", 0.1133, 0.8404, 0.8617], ["O", 0.9883, 0.8306, 0.9667], ["Ta", 0.0906, 0.3137, 0.5009], ["Ta", 0.8664, 0.4309, 0.9255], ["Ta", 0.423, 0.8638, 0.5031], ["O", 0.9691, 0.6346, 0.4742], ["O", 0.4313, 0.1383, 0.7841], ["O", 0.9489, 0.1532, 0.5797], ["O", 0.0241, 0.3941, 0.9111], ["O", 0.4757, 0.8661, 0.8726], ["O", 0.547, 0.5709, 0.578], ["O", 0.685, 0.6864, 0.7374], ["O", 0.2643, 0.2442, 0.633], ["O", 0.4258, 0.9252, 0.4491], ["Mg", 0.315, 0.3379, 0.5725], ["O", 0.4202, 0.0622, 0.6213], ["Ta", 0.5485, 0.7631, 0.8346], ["O", 0.477, 0.8338, 0.6019], ["O", 0.5054, 0.4986, 0.9406], ["Ta", 0.3017, 0.5769, 0.8246], ["Ta", 0.9886, 0.2288, 0.6963], ["Ta", 0.7816, 0.0526, 0.7556], ["O", 0.1389, 0.3194, 0.7049], ["O", 0.6146, 0.6732, 0.8735], ["Ta", 0.7803, 0.619, 0.6877], ["Ta", 0.5924, 0.7136, 0.6056], ["Ta", 0.7981, 0.2211, 0.8479], ["O", 0.8151, 0.9875, 0.9603], ["O", 0.9707, 0.2944, 0.7557], ["O", 0.8503, 0.8918, 0.4251], ["O", 0.9861, 0.771, 0.8269], ["O", 0.8563, 0.6031, 0.8019], ["O", 0.9046, 0.6942, 0.7226], ["O", 0.748, 0.4102, 0.5999], ["Ta", 0.2006, 0.4152, 0.6548], ["O", 0.4523, 0.6453, 0.6553], ["O", 0.5341, 0.5388, 0.4657], ["O", 0.1431, 0.507, 0.8485], ["O", 0.7721, 0.3338, 0.8102], ["O", 0.982, 0.1608, 0.9547], ["Ta", 0.4934, 0.1674, 0.8906], ["O", 0.5928, 0.2619, 0.6622], ["O", 0.8006, 0.0894, 0.8097], ["O", 0.1747, 0.2414, 0.5565], ["O", 0.4539, 0.7047, 0.518], ["O", 0.499, 0.7648, 0.9482], ["O", 0.6947, 0.7654, 0.5686], ["Ta", 0.2782, 0.1057, 0.8086], ["O", 0.4719, 0.3236, 0.8746], ["O", 0.2186, 0.2572, 0.4692], ["O", 0.887, 0.3725, 0.9797], ["Ta", 0.4261, 0.206, 0.6519], ["Mg", 0.2542, 0.8482, 0.7777], ["O", 0.7784, 0.3224, 0.8978], ["O", 0.3702, 0.104, 0.858], ["O", 0.0543, 0.3403, 0.6314], ["O", 0.4393, 0.8846, 0.7875], ["O", 0.2445, 0.473, 0.6043], ["Ta", 0.8397, 0.1375, 0.5291], ["Mg", 0.7124, 0.8517, 0.5179], ["O", 0.8504, 0.8992, 0.7579], ["Ta", 0.9862, 0.6052, 0.8495], ["O", 0.2203, 0.7278, 0.8208], ["Ta", 0.4529, 0.0057, 0.7474], ["O", 0.2659, 0.7786, 0.4693], ["O", 0.4533, 0.6447, 0.8109], ["O", 0.0429, 0.8954, 0.4745], ["O", 0.2673, 0.815, 0.6391], ["Mg", 0.6092, 0.6306, 0.93], ["O", 0.3899, 0.3732, 0.4355], ["O", 0.1495, 0.6265, 0.4382], ["O", 0.4541, 0.0376, 0.93], ["O", 0.6914, 0.8083, 0.8092], ["O", 0.267, 0.0179, 0.7581], ["O", 0.3492, 0.4719, 0.5311], ["O", 0.6359, 0.1288, 0.9821], ["O", 0.9879, 0.1836, 0.5046], ["O", 0.0036, 0.3914, 0.4587], ["O", 0.9632, 0.4311, 0.8312], ["O", 0.0828, 0.6924, 0.8881], ["O", 0.4713, 0.2956, 0.5967], ["O", 0.5982, 0.3966, 0.5276], ["O", 0.7914, 0.4654, 0.7311], ["O", 0.6044, 0.1098, 0.4408], ["Ta", 0.4769, 0.5154, 0.695], ["O", 0.4608, 0.2594, 0.945], ["Ta", 0.9, 0.4333, 0.7758], ["O", 0.2463, 0.86, 0.9005], ["O", 0.6238, 0.6462, 0.9975], ["O", 0.1869, 0.9639, 0.8267], ["Ta", 0.3872, 0.4178, 0.917], ["O", 0.6231, 0.0012, 0.7424], ["O", 0.5485, 0.4011, 0.7321], ["O", 0.1785, 0.2442, 0.8102], ["O", 0.5573, 0.932, 0.519], ["O", 0.9646, 0.216, 0.8587], ["O", 0.6924, 0.7521, 0.4713], ["O", 0.7025, 0.7223, 0.6511], ["Mg", 0.0737, 0.6392, 0.7188], ["O", 0.8495, 0.3032, 0.6756], ["Ta", 0.3291, 0.7463, 0.6889], ["O", 0.6445, 0.5061, 0.6745], ["O", 0.768, 0.2177, 0.4834], ["Ta", 0.6297, 0.3259, 0.5767], ["O", 0.1846, 0.5632, 0.6792], ["O", 0.2703, 0.4511, 0.9593], ["O", 0.1384, 0.709, 0.5382], ["O", 0.1851, 0.0243, 0.6008], ["Ta", 0.3967, 0.8849, 0.9232], ["O", 0.2025, 0.7619, 0.7265], ["O", 0.0412, 0.5129, 0.759], ["Mg", 0.1985, 0.5575, 0.5554], ["O", 0.8765, 0.574, 0.8899], ["O", 0.1446, 0.0127, 0.97], ["O", 0.6471, 0.1449, 0.8708], ["O", 0.2869, 0.4672, 0.7851], ["O", 0.3557, 0.5356, 0.8773], ["O", 0.7053, 0.1846, 0.5638], ["O", 0.3191, 0.919, 0.5448], ["Ta", 0.6823, 0.3351, 0.7052], ["Ta", 0.3296, 0.9306, 0.6021], ["Ta", 0.9868, 0.9894, 0.9467], ["Ta", 0.8026, 0.7415, 0.7709], ["O", 0.0526, 0.1243, 0.6592], ["O", 0.0902, 0.4466, 0.5326], ["O", 0.2363, 0.3098, 0.8904], ["O", 0.3381, 0.8831, 0.9815], ["O", 0.9104, 0.0983, 0.7218], ["O", 0.4139, 0.8765, 0.7052], ["O", 0.1192, 0.6208, 0.9847], ["O", 0.8998, 0.5547, 0.6577], ["O", 0.0135, 0.9515, 0.8923], ["O", 0.3745, 0.3924, 0.6742], ["O", 0.397, 0.6207, 0.7275], ["O", 0.7497, 0.534, 0.9534], ["Mg", 0.8941, 0.4085, 0.628], ["Ta", 0.0992, 0.1697, 0.6029], ["Ta", 0.0998, 0.336, 0.8627], ["O", 0.8255, 0.9826, 0.5212], ["Ta", 0.4949, 0.5386, 0.5213], ["Ta", 0.0961, 0.7382, 0.4864], ["O", 0.4198, 0.1264, 0.7004]]}, "definitions": "The barrier for holes is the channel's valence edge less the insulator's, and that for electrons is the insulator's conduction edge less the channel's. By our own rule, the glass's valence edge passes over one filled level for every 20 anions, which in oxides usually puts it 0.2 to 0.7 eV under the highest, and with nitrogen can put it further. Its conduction edge passes over up to as many empty levels that are spread over fewer than ten atoms.", "run_times": ["r²SCAN and HSE06 on the channel's crystal in our DFT code (8 atoms): 227 s on 16 vCPUs (AMD EPYC).", "melt, quench and vibrations of the glass with PET-MAD, 6 runs (96 atoms): 1,979 to 2,067 s each on 4 vCPUs (AMD EPYC).", "r²SCAN relaxation of the glass in our DFT code, 6 runs (96 atoms): 147 to 316 s each on 16 vCPUs (AMD EPYC).", "levels of the glass in our DFT code, once with HSE06 and twice with dielectric-dependent PBE0, 6 runs (96 atoms): 260 to 437 s each on 16 vCPUs (AMD EPYC, Intel Xeon).", "melt and quench of the insulator on the channel with PET-MAD, 10 runs (232 atoms): 490 to 1,484 s each on 16 vCPUs (AMD EPYC, Intel Xeon).", "r²SCAN relaxation of the stack in our DFT code, 10 runs (232 atoms): 252 to 480 s each on 16 vCPUs (AMD EPYC, Intel Xeon)."]}